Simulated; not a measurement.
{"formula": "Pr2O2BrCl", "space_group": "P4mm", "property": "band gap", "method": {"name": "HSE06, without phonons or spin–orbit coupling", "program": "our DFT code", "known_error": "In our tests on crystals other than halides to which it gave 4 to 6 eV, HSE06 missed 14 measured band gaps by 0.4 eV on average, nearly always too narrow, and 28 edges of absorption by as much, either way."}, "notes": ["Real 4f levels can lie within the gap, and absorb light below it.", "The remaining notes are on the crystal's structure and ground state.", "Pr is calculated as trivalent, with its 4f electrons held in the core, so their moment and levels are left out. Its PAW file is pslibrary's, regenerated with an added f projector that was set by agreement with VASP.", "Pr's filled 4f level can really lie above the anions' bands, and narrow the gap greatly. Pr₂O₃'s measured optical gap is 3.9 eV (quoted by Boust et al., arXiv:2110.00400), while in our test HSE06 gave 5.3 with Pr's 4f shell frozen."], "structure": {"cell": {"a": 4.097, "c": 7.207}, "sites": [["Pr", "1a", 0, 0, 0], ["Pr", "1b", 0.5, 0.5, 0.332], ["O", "2c", 0.5, 0, 0.1681], ["Br", "1a", 0, 0, 0.5444], ["Cl", "1b", 0.5, 0.5, 0.8146]], "relaxed_in": "r²SCAN", "starting_structure": "a calculated one, made by putting other elements into a structure from the Materials Project or the Crystallography Open Database and relaxing it with the learned potential PET-OMat"}, "values": {"band_gap_eV": 5.81, "gap_type": "direct", "valence_top_at": "Γ", "conduction_bottom_at": "Γ", "least_direct_gap_eV": 5.81}, "ground_state": {"method": "r²SCAN", "program": "our DFT code", "energy_above_hull_meV_per_atom": 6, "band_gap_eV": 5.04, "magnetic_order_without_4f_moments": "none"}, "run_times": {"this_property": ["Our DFT code, HSE06 single point with band energies (6 atoms, 75 k-points, bands at 6 k-points): 49 s on 16 vCPUs (Intel Xeon)."]}}